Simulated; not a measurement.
{"formula": "BaAuSF", "space_group": "Cmme", "property": "electronic permittivity and Born charges", "method": {"name": "HSE06 perturbation theory, with the ions held, on the structure from r²SCAN", "program": "dft", "known_error": "In our tests of HSE06 on 19 crystals without moments, the electronic permittivity was typically 2% from the measured one, and at worst 35% too low."}, "notes": ["Those differ slightly, which adds to the error of any difference between the runs, and can by itself fail a check.", "The indices and the reflectance, at normal incidence, hold well below the gap and above the vibrations, and the polarisability is by Clausius and Mossotti's relation. A single permittivity is a mean over directions, and the single index and the reflectance follow from the mean electronic permittivity. The principal indices are listed lowest first, and the birefringence is their spread.", "Tensors have x along a and y in the plane of a and b, and a Born tensor is that of the atom at its site's listed position, with a row for each direction of the field.", "The structure's stability wasn't tested in HSE06.", "The values leave out spin–orbit coupling.", "The remaining notes are on the crystal's structure and ground state.", "In our tests on compounds of Rh, Ir, Pd, Pt or Au with oxygen or a halogen, the gap in r²SCAN was typically 30 to 50% narrower than HSE06's, which may itself be too wide.", "With spin–orbit coupling a gap in r²SCAN is usually too narrow, so it needn't be nearer the real one than the gap without."], "caution": "Some of these results are doubtful; see the notes after them.", "values": {"electronic_permittivity": 4.8, "refractive_index": 2.19, "principal_refractive_indices": [1.975, 2.205, 2.375], "birefringence": 0.4, "reflectance_below_the_gap": 0.139, "electronic_polarisability_Å3_per_formula_unit": 11.9, "electronic_permittivity_tensor": [[5.64, 0, 0], [0, 4.86, 0], [0, 0, 3.9]], "born_charges_e": [{"site": "Ba", "mean": 2.93, "tensor": [[2.8, 0, 0], [0, 2.66, 0], [0, 0, 3.33]]}, {"site": "Au", "mean": 0.47, "tensor": [[0.73, 0, 1.14], [0, 0.52, 0], [0.55, 0, 0.18]]}, {"site": "S", "mean": -1.74, "tensor": [[-2.08, 0, 0], [0, -1.77, 0], [0, 0, -1.35]]}, {"site": "F", "mean": -1.67, "tensor": [[-1.44, 0, 0], [0, -1.41, 0], [0, 0, -2.15]]}]}, "structure": {"cell": {"a": 6.247, "b": 6.217, "c": 9.185}, "sites": [["Ba", "4g", 0, 0.25, 0.3389], ["Au", "4e", 0.25, 0.25, 0], ["S", "4g", 0, 0.25, 0.8078], ["F", "4b", 0.25, 0, 0.5]], "relaxed_in": "r²SCAN", "starting_structure": "a guess, made by putting other elements into another crystal's structure, and relaxing or resizing it with learned potentials"}, "ground_state": {"method": "r²SCAN", "program": "dft", "energy_above_hull_meV_per_atom": 0, "magnetic_order": "none"}, "notes_on_the_results": {"notes": ["The field's k-mesh was a little too coarse. So HSE06's response is corrected by two thirds of the change that r²SCAN shows from that mesh to a converged one, since HSE06's electronic permittivity changed by about that share in our tests. Uncorrected, the mean electronic permittivity is 4.73."]}, "run_times": {"this_property": ["HSE06 single point (8 atoms, 32 k-points): 11 s on 16 vCPUs (AMD EPYC).", "HSE06 DFPT permittivity and Born charges with their ground state (8 atoms, 32 k-points): 11 min on 16 vCPUs (AMD EPYC).", "r²SCAN DFPT permittivity and Born charges with their ground state (8 atoms, 32 k-points): 74 s on 4 vCPUs (AMD EPYC).", "r²SCAN DFPT permittivity and Born charges with their ground state (8 atoms, 72 k-points, further k-points of its own for the field's response): 32 s on 16 vCPUs (AMD EPYC).", "Together these used 3.1 vCPU-hours."]}}